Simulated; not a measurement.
{"formula": "HfSnBr6", "space_group": "P-31c", "property": "electric field gradients and quadrupole couplings", "method": {"name": "r²SCAN+rVV10", "program": "dft", "known_error": "In our tests on 74 crystals, 83 quadrupole couplings of various elements lay typically 10% from the measured ones, and within 25% four times in five, though small ones can be far off."}, "notes": ["The gradients are for atoms at rest. Vzz is the tensor's principal value of largest size. A coupling is the size of eQVzz/h, for the isotope's tabulated quadrupole moment Q (Stone, IAEA, INDC(NDS)-0833, 2021).", "Spin–orbit coupling is left out, which can move the gradients at and beside Hf and Sn. In our tests it moved some heavy elements' by next to nothing, and Bi's in Bi₂Se₃ by over half.", "The remaining notes are on the crystal's structure and ground state.", "The gap of a halide in r²SCAN+rVV10 is typically 25 to 35% too narrow, by our tests.", "With spin–orbit coupling a gap in r²SCAN+rVV10 is usually too narrow, so it needn't be nearer the real one than the gap without."], "structure": {"cell": {"a": 7.094, "c": 12.248}, "sites": [["Hf", "2c", "1/3", "2/3", 0.25], ["Sn", "2a", 0, 0, 0.25], ["Br", "12i", 0.0317, 0.3686, 0.1255]], "relaxed_in": "r²SCAN+rVV10", "starting_structure": "a guess, made by putting other elements into another crystal's structure, and relaxing or resizing it with learned potentials"}, "values": {"sites": {"Hf": {"Vzz_1e21_V_per_m2": -0.129, "asymmetry": 0.0, "isotope": "177Hf", "quadrupole_coupling_size_MHz": 10.5, "highest_NQR_line_MHz": 2.26}, "Sn": {"Vzz_1e21_V_per_m2": 1.27, "asymmetry": 0.0}, "Br": {"Vzz_1e21_V_per_m2": -16.1, "asymmetry": 0.34, "Vzz_axis": "at 90° to its shortest bond (to Hf)", "isotope": "79Br", "quadrupole_coupling_size_MHz": 120, "highest_NQR_line_MHz": 61.1}}}, "ground_state": {"method": "r²SCAN+rVV10", "program": "dft", "energy_above_hull_meV_per_atom": 0, "magnetic_order": "none"}, "notes_on_the_results": {"notes": ["By Löwdin's projections, Br's p orbital along the axis of Vzz holds 1.87 electrons, and the two across it 1.72 each on average. These counts move charge from anions to cations, so they compare only between sites with like neighbours, and to about 0.03 electron. In our tests an imbalance of under 0.2 electron followed the gradient poorly."]}, "run_times": {"this_property": ["r²SCAN+rVV10 single point with electric field gradients (16 atoms, 75 k-points): 39 s on 4 vCPUs (Intel Xeon).", "r²SCAN+rVV10 single point (16 atoms, 75 k-points): 57 s on 4 vCPUs (Intel Xeon).", "Together these used 6.4 vCPU-minutes."]}}